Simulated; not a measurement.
{"property": "binding of a point defect to a dislocation", "host": "InP", "host_structure": "zinc-blende", "dislocation": "Lomer edge dislocation", "burgers_vector": "1/2⟨110⟩, 4.18 Å long", "line": "⟨110⟩", "glide_plane": "{001}", "core": "In core", "form": "5/7 ring (rings as seen along the line)", "defect": "P vacancy", "series": ["Substitutes for P, and its vacancy, at the Lomer edge dislocation (In core) in InP, by defect", "P vacancy at the dislocations of InP, by dislocation"], "definition": "The defect's energy in the perfect crystal less that at its best place found at the core, each over the same cell without it, so that a positive value means attraction. The defect is defined by the atoms added and removed, and may take any shape. The main value has the Fermi level at the middle of each method's own gap, and on each side the charge that HSE06 makes stable there, among those found. The cores' own bands keep their filling.", "cell": "A periodic cell of 560 atoms, 16.7 Å long along the line, has two straight dislocations of opposite sign. Each lies 21 Å from the nearest other, and the cell was strained to cancel its mean stress, except along the line. The two cores are chemically unlike, and can carry opposite charges, which shifts each one's electrostatic potential. One dislocation takes the defect.", "method": "Plane-wave PAW DFT in our DFT code, at 0 K, with no vibrations or spin–orbit coupling. Every run has a cutoff of 330 eV (the middle of its fade, and below the program's default for many elements) and Gaussian smearing of 0.01 eV. r²SCAN relaxed the structures, at its own lattice. The values in HSE06 and a dielectric-dependent r²SCAN hybrid (10.3% exact exchange, which is 1/ε∞ in r²SCAN) are single points on those. Each supercell's energy follows our DFT code's search for lower electronic states, magnetic ones included. The reference is a perfect supercell of 576 atoms with the same length along the line. Forces are under 0.02 eV/Å, at the k-point (¼, ¼, ¼). Charged cells have Kumagai and Oba's correction, with r²SCAN's static permittivity (a mean of 12.7), and the two cells are aligned by the potential at the atoms farthest from the cores. A charge counts only where our own test finds its carriers bound to the defect, and not spread through the cell or along a core. A carrier that only a hybrid's own relaxation would trap is missed.", "search": "At the core the learned potential PET-MAD made 55 relaxations, from unlike sites and from random leaps. At each charge of the main search another learned potential relaxed 34 starts. In 80 more in all, a neighbour had filled the vacancy. DFT relaxed 15 structures: the lowest of those and some sites picked for their strain or bonding, and at other charges its own lowest and some with a bond opened. The perfect crystal was searched likewise, with 23 in DFT.", "known_errors": "This kind of calculation missed its small check against measurements. In Si, r²SCAN binds neutral O 44% and neutral B 90% more strongly than measured, and neutral Au 53% more weakly, though measurements average over sites. A weaker check of sites, mostly against images of nitride alloys, passed with 9 of 10: in eight cases in GaN, AlN and diamond (four from one experiment) r²SCAN puts the solute on the observed side of the core, as its size alone would, and in GaN it picks the dislocation that gathers more Al, but not the one that gathers more Mg. Binding energies in other hosts, and the charge levels, are unchecked. In 15 repeats, a cell with 1.8 times the atoms changed r²SCAN's binding by 0.025 eV (3%) on average, and by up to 0.08 eV (20%) for a charged dopant in GaAs. In 5, a longer line changed it by 0.016 eV (1%) on average. In 29 random cases, two searches from different seeds, one twice as wide and neither with exchanges of atoms, gave main values within 0.05 eV in 25. For a vacancy and an interstitial in SiC they differed by 0.6 and 0.7 eV (19 and 66%). In 6 cases the energy at some charge differed by over 0.1 eV, so the other charges and the levels are less sure. On 67 bindings in 14 semiconductors, r²SCAN in VASP differed by 0.024 eV (2%) on average, and at most by 0.18 eV (43%), for Cu in InP. That leaves out five in which VASP ended in another spin state, and those in which it gave no value. In 58 tests of r²SCAN, PBEsol and RPBE on small cells, these settings gave forces within 0.5% of those at 600 eV with the default cores.", "doubts": ["A charged defect's binding here includes the electrostatic potential of a charged line, which depends on the distance to the other core, and in a real crystal on its screening.", "Some of these results are doubtful; see the notes after them."], "charge": {"at_the_core": 1, "in_the_perfect_crystal": 1}, "binding_energy_eV": {"r²SCAN": 1.98, "HSE06": 2.05, "dielectric-dependent r²SCAN hybrid": 2.05}, "by_charge": {"+3": {"r²SCAN at the core": "4 In at 2.00–2.80 Å from the defect's middle, 0.0 μB, but not stable while the clean core is neutral, so the core itself may hold these carriers", "r²SCAN in the perfect crystal": "4 In at 3.13–3.14 Å from the defect's middle, 0.0 μB, and metastable, as freeing carriers to a band gains 0.08 eV"}, "+2": {"r²SCAN at the core": "4 In at 1.98–2.79 Å from the defect's middle, 1.0 μB, but not stable while the clean core is neutral, so the core itself may hold these carriers", "r²SCAN in the perfect crystal": "4 In at 2.68–2.86 Å from the defect's middle, 1.0 μB, and metastable, as freeing carriers to a band gains 0.20 eV"}, "+1": {"r²SCAN at the core": "4 In at 1.98–2.80 Å from the defect's middle, 0.0 μB", "r²SCAN in the perfect crystal": "3 In at 2.16–2.86 Å from the defect's middle, 0.0 μB", "binding_eV": {"r²SCAN": 1.98, "HSE06": 2.05}}, "0": {"r²SCAN at the core": "leaves electrons in a band", "r²SCAN in the perfect crystal": "4 In at 2.28–2.29 Å from the defect's middle, 1.0 μB"}, "−1": {"r²SCAN at the core": "leaves electrons in a band", "r²SCAN in the perfect crystal": "4 In at 2.20–2.21 Å from the defect's middle, 0.0 μB"}, "−2": {"r²SCAN at the core": "not calculated", "r²SCAN in the perfect crystal": "4 In at 2.11 Å from the defect's middle, 1.0 μB, and metastable, as freeing carriers to a band gains 0.55 eV"}, "−3": {"r²SCAN at the core": "not calculated", "r²SCAN in the perfect crystal": "4 In at 2.02–2.03 Å from the defect's middle, 0.0 μB, and metastable, as freeing carriers to a band gains 1.07 eV"}}, "charge_levels": {"about": "Transitions between the charges that count, in eV above the perfect crystal's valence edge, so with no shallow, hydrogen-like ones. HSE06 has only the charges that r²SCAN makes stable in or near its gap, at the core or in the crystal. The core's are given only within the window in which the clean core stays neutral, as judged by the clean array's bands and by opening a bond to trap two carriers.", "r²SCAN": {"crystal's_gap": 1.03, "in_the_perfect_crystal": {"+1/−1": 0.76}, "window": [0.37, 0.61], "at_the_core": "none found", "binding_eV_with_the_Fermi_level_at_the_window's_ends": [1.98, 1.98]}, "HSE06": {"crystal's_gap": 1.36, "in_the_perfect_crystal": {"+3/+1": 0.28, "+1/−1": 1.07}, "window": [0.59, 0.91], "at_the_core": "none found", "binding_eV_with_the_Fermi_level_at_the_window's_ends": [2.05, 2.05]}}, "by_place": {"about": "r²SCAN's binding at each unlike place that it relaxed, with the charge +1 there and in the perfect crystal. ", "columns": ["x from the core's middle (Å)", "y", "the clean site's volume (% over the crystal's)", "nearest atoms", "binding (eV)"], "rows": [[-2.0, -3.4, -5.5, "4 In at 1.98–2.80 Å from the defect's middle", 1.98], [-3.1, -0.2, 1.1, "3 In at 2.19–2.39 Å from the defect's middle"], [-5.8, -3.1, -1.2, "2 In at 1.98–2.30 Å from the defect's middle", 1.1], [0.0, 2.4, 22.1, "2 In at 2.41 Å from the defect's middle", 0.74], [-10.3, -9.0, -0.3, "2 In at 2.04–2.23 Å from the defect's middle", 0.21, "between the dislocations"]]}, "structures_in_r²SCAN": {"about": "Of the main states. Atoms are given in Å from the middle of the defect, with z along the line, and at the core y normal to {001}. The crystal's nearest neighbours are 2.56 Å apart.", "clean_core": {"period_ang": 4.18, "in_8.35_ang_of_line": {"rings_of_3_4_5_or_7_atoms": {"5": 4, "7": 4}, "atoms_without_their_four_usual_neighbours": {"In bonded to 1 In and 3 P": 4}}, "shortest_and_longest_bonds_ang": {"In–P": [2.47, 2.79], "In–In": [2.74, 2.74]}, "least_and_greatest_bond_angle_deg": [99, 133]}, "at_the_core": {"ang_from_the_core's_middle": 3.9, "side": "the extra half-plane's (compressed)", "clean_site's_Voronoi_volume_percent_over_the_crystal's": -5.5, "clean_site's_neighbours": {"In": 4}, "electron's_potential_energy_at_the_clean_site_over_the_far_atoms'_eV": 0.87, "nearest_atoms": "4 In at 1.98–2.80 Å from the defect's middle", "ang_off_its_site": 0.0, "host_atoms_that_moved_over_0.3_bonds": 0, "moment_added_to_the_cell_muB": 0.0, "charge_correction_eV": 0.06, "atoms": ["In -1.48 -1.31 0.00", "In 1.46 -1.41 0.00", "In 0.66 1.47 2.28", "In 0.66 1.48 -2.29", "P -3.50 0.24 0.00", "P 3.65 -0.14 0.00", "P -1.14 3.18 -2.06", "P -1.14 3.18 2.06", "P 1.89 -2.91 -2.04", "P 1.89 -2.91 2.04", "P -2.08 -2.80 -2.02", "P -2.08 -2.80 2.03", "In 3.39 1.27 2.06", "In 3.40 1.27 -2.06", "P -0.02 -0.01 4.21", "P -0.02 -0.01 -4.21", "In -3.35 1.71 -2.09", "In -3.35 1.71 2.09"]}, "in_the_perfect_crystal": {"nearest_atoms": "3 In at 2.16–2.86 Å from the defect's middle", "ang_off_its_site": 0.0, "host_atoms_that_moved_over_0.3_bonds": 0, "moment_added_to_the_cell_muB": 0.0, "charge_correction_eV": 0.06, "atoms": ["In -1.04 0.57 -1.80", "In -0.08 -2.16 -0.14", "In 2.70 0.94 -0.03", "In -1.38 0.94 2.35", "P -1.16 3.21 -2.01", "P 1.13 -3.27 1.94", "P -3.56 -0.02 -2.06", "P -2.38 -3.35 -0.02", "P 0.00 -0.02 -4.11", "P 1.17 -3.35 -2.08", "P 3.61 -0.01 2.11", "P 2.40 3.43 0.00", "P -1.20 3.43 2.08", "P 0.02 -0.01 4.20", "P 3.63 -0.02 -2.14", "P -3.67 -0.03 2.08"]}}, "notes_on_the_results": {"doubts": ["So whatever happens over about 5 Å from a core may owe more to the cell than to a lone dislocation."]}, "run_times": ["r²SCAN relaxation of the host alone in the dipole's cell, with a search for lower electronic states, in our DFT code (560 atoms): 52 s on one H200.", "a search of a defect's sites and shapes, with the learned potential PET-MAD, 2 runs (560 to 576 atoms): 146 to 226 s each on 16 vCPUs (AMD EPYC, Intel Xeon).", "r²SCAN relaxation of the defect in the dipole's cell, with a search for lower electronic states, in our DFT code, 15 runs (559 atoms): 46 to 319 s each on one H100.", "relaxations with a learned potential, and not DFT, 18 runs (559 to 575 atoms): 3 to 11 s each on one shared H100.", "HSE06 single point of the defect in the dipole's cell, with a search for lower electronic states, in our DFT code, 3 runs (559 atoms): 115 to 163 s each on one H100.", "HSE06 single point of the host alone in the dipole's cell, with a search for lower electronic states, in our DFT code (560 atoms): 99 s on one H200.", "r²SCAN relaxation of carriers that the clean core traps, in the dipole's cell, with a search for lower electronic states, in our DFT code (560 atoms): 52 s on one H200.", "HSE06 single point of carriers that the clean core traps, in the dipole's cell, with a search for lower electronic states, in our DFT code (560 atoms): 107 s on one H100.", "r²SCAN relaxation of carriers that the clean core traps, in the dipole's cell, with a search for lower electronic states, in our DFT code (560 atoms): 63 s on one H100.", "dielectric-dependent r²SCAN hybrid single point of the defect in the dipole's cell, with a search for lower electronic states, in our DFT code (559 atoms): 144 s on one H100.", "dielectric-dependent r²SCAN hybrid single point of the host alone in the dipole's cell, with a search for lower electronic states, in our DFT code (560 atoms): 132 s on one H200.", "r²SCAN relaxation of the host alone in the perfect supercell, with a search for lower electronic states, in our DFT code (576 atoms): 46 s on one H100.", "r²SCAN relaxation of the defect in the perfect supercell, with a search for lower electronic states, in our DFT code, 23 runs (575 atoms): 47 to 193 s each on one H100.", "HSE06 single point of the defect in the perfect supercell, with a search for lower electronic states, in our DFT code, 3 runs (575 atoms): 122 to 126 s each on one H100.", "HSE06 single point of the host alone in the perfect supercell, with a search for lower electronic states, in our DFT code (576 atoms): 111 s on one H200.", "dielectric-dependent r²SCAN hybrid single point of the defect in the perfect supercell, with a search for lower electronic states, in our DFT code (575 atoms): 163 s on one H100.", "dielectric-dependent r²SCAN hybrid single point of the host alone in the perfect supercell, with a search for lower electronic states, in our DFT code (576 atoms): 148 s on one H200."]}